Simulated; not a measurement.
{"property": "hyperfine couplings of a paramagnetic defect, as ESR and ENDOR would see them", "host": "hexagonal La₂O₃", "formula": "La2O3", "defect": "Zr on a site of La next to a vacancy of O", "symbol": "Zr_La–v_O", "charge": 2, "spin_S": "1/2", "lies_on": "site 2 of O's 2 kinds (4 La at a mean 2.39 Å in the crystal)", "method": "Every coupling is calculated by DFT, and not measured, in the plane-wave PAW program VASP 6.6.1 (a patched build), with the tensors as in Szász, Hornos, Marsman and Gali (Phys. Rev. B 88, 075202). Each is under its method's name: the screened hybrid HSE06; DD-PBE0, an unscreened hybrid with a share of 1/ε∞ = 0.225 of exact exchange (with ε∞ from r²SCAN in our DFT code); the meta-GGA r²SCAN; or the GGA PBEsol. With less exact exchange a trapped carrier tends to spread further. The cell has 120 sites, on r²SCAN's lattice from our DFT code, with the Γ point alone, a cutoff of 400 eV and the PAW files La_GW, O and Zr_sv_GW. The starting structure and the spin came from an earlier search over sites, shapes and spins, in r²SCAN and HSE06 in our DFT code. HSE06 relaxed it at that spin, aiming at forces under 0.05 eV/Å. Each method was then made self-consistent at that one structure and spin, from HSE06's orbitals. The contact term includes VASP's perturbative term for the core's polarisation at O, which VASP finds with a GGA's potential in every method. It leaves out the frozen core's polarisation at La and Zr. No quadrupole coupling is given for La, as the field gradient there depends too much on the PAW file or on spin–orbit coupling. The calculation is scalar-relativistic, with no spin–orbit coupling, and so has no g shift and no orbital term. It has no vibrations either. Nuclear spins, moments and abundances are from EasySpin's table, after Stone (IAEA INDC(NDS)-0658 and 0650).", "lab_check": "Couplings of a host's own d metal, or of a guest like it, with spin in its d shell are hardly checked, and may be as poor as those of other transition metals. For transition-metal guests' own nuclei, the method missed its check against 28 measured couplings: HSE06's median error in a coupling's size was 39%, with 8 within 30%. DD-PBE0's was 39%, r²SCAN's 51% and PBEsol's 48%. Even the 16 d³ and d⁵ ions of V to Fe, which have little orbital moment, were all too small in size in HSE06, by 30 to 57%. The 5 d⁷ and d⁸ ions of Co, Ni and Cu, whose orbital term is left out, were all too large, by 15 to 216%. For nuclei other than transition-metal guests' own, the method passed its check against 73 measured couplings of 45 centres: HSE06's median error in a coupling's size was 7%, with 65 within 30%. DD-PBE0's was 7%, r²SCAN's 10% and PBEsol's 19%. HSE06's median error in 16 measured quadrupole couplings' sizes was 8%, and 58 of 71 centres had the point group of their source's model. Signs weren't checked, and many of the measured values were read from abstracts or from others' tables. Another 8 measured centres have no finished calculation.", "known_error": "In tests in HSE06 on a few centres, the largest coupling of the atom with the most spin changed by up to 7% in a cell twice as large (5 centres, in SiC, AlN, Si₃N₄ and HfO₂), by up to 3% with a higher cutoff and finer grids (9 centres), and by under 1% when relaxed further (10). In the first two of those tests, weaker couplings changed by up to 11% and 6%. All of those were at the Γ point. For five more centres in smaller cells of InGaZnO₄, In₂O₃ and ZnO, three of them at a mean-value point, the higher cutoff and finer grids changed none by over 4%. In narrower gaps the spin reaches further, and the errors are larger: for Se⁺ in Si, in PBEsol, 512 sites on a mesh changed the nearest Si's coupling by about 20%, and a weaker one by over a factor of two. Each PAW file was tested on a few small radicals or free ions, against all-electron X2C in PySCF in the same functional, with the coupling's operator by our own code. Each isotope below has VASP's error in a for the worst test with s-like spin, and for the worst with pure p or d spin, whose a comes from polarisation alone, where there was such a test. Those errors are percentages of the all-electron HSE06 value, and a positive one lies on the side away from zero. With p or d spin, much of r²SCAN's and PBEsol's difference from HSE06 in a is this error in the core's treatment, so b and the atoms' spins compare the functionals more fairly. The field gradients weren't tested in that way. Quadrupole couplings of B, Zn, Ga, Ge and In may be somewhat off. Searching 61 defects again, with three times the random moves, found a lower state at 7 of their 183 stable charges (4%).", "definitions": "Couplings are for H = S·A·I, with the state's whole spin S, and include the sign of the isotope's magnetic moment. The isotropic part a is the contact term. The axial part b is half of the dipolar principal value of largest size, so an axial tensor has a + 2b along its axis and a − b across it. At g = 2, 28.0 MHz splits a line by 1 mT. Vzz is the electric field gradient's principal value of largest size, and η is |Vxx − Vyy|/|Vzz|. In the methods other than HSE06, b and Vzz are from the principal values whose axes lie nearest to HSE06's. An atom's spin is the net spin, in electrons, of all the space that is nearer to it than to any other atom, so a vacancy's is shared among its neighbours. The parts by angular momentum are those within its PAW sphere, which misses much of a diffuse orbital and can take in some of a neighbour's. Places are in Å from the defect's middle. They and the axes are in the Cartesian frame of the primitive cell below. A small v is a vacancy.", "notes": ["Spin lies in the d shell of La. Except in high-spin d⁵ and octahedral d³, the missing orbital term can change its couplings by up to a factor of three, or even their sign.", "A small a of Zr is rough, and wasn't used in finding the point group. The couplings were calculated with VASP's fine grid doubled. "], "structure_in_HSE06": {"in_words": "One Zr lies on a 7-fold site of La, with 6 O at 2.14 to 2.18 Å. A 4-fold site of O is empty, 2.60 Å from the Zr.", "atoms_as_element_x_y_z_spin": ["Zr 0.00 0.00 1.30 0.05", "O -1.65 0.96 0.33 0.04", "O 1.65 0.96 0.33 0.04", "O 0.00 -1.91 0.33 0.04", "O 0.00 1.81 2.52 0.00", "O -1.57 -0.90 2.52 0.00", "O 1.57 -0.90 2.52 0.00", "La 0.00 -2.27 -2.05 0.20", "La 1.98 1.13 -2.04 0.20", "La -1.98 1.13 -2.04 0.20", "O 0.00 2.24 -3.40 0.04", "O 1.97 -1.11 -3.41 0.04", "O -1.97 -1.11 -3.41 0.04", "La 1.92 1.10 4.19 0.00", "La -1.92 1.10 4.19 0.00", "La 0.00 -2.22 4.19 0.00", "O 0.00 -0.01 4.99 0.00", "La 0.00 0.08 -5.00 0.03"]}, "spin_on_all_atoms_by_element": {"HSE06": {"La": 0.65, "O": 0.3, "Zr": 0.05}, "DD-PBE0": {"La": 0.65, "O": 0.3, "Zr": 0.05}, "r²SCAN": {"La": 0.66, "O": 0.29, "Zr": 0.06}, "PBEsol": {"La": 0.64, "O": 0.29, "Zr": 0.07}}, "isotopes": {"⁹¹Zr": {"I": "5/2", "γ/2π_MHz/T": -3.975, "Q_barn": -0.176, "natural_abundance_percent": 11.22, "tests_on_radicals": {"with pure d spin": {"all_electron_a_in_HSE06_MHz": 241, "VASP's_error_percent": {"HSE06": 16, "r²SCAN": 58}}, "with s-like spin": {"all_electron_a_in_HSE06_MHz": -255, "VASP's_error_percent": {"HSE06": -12, "r²SCAN": -9, "PBEsol": -10}}, "VASP's_error_in_b_in_HSE06_percent": 0}}, "¹³⁹La": {"I": "7/2", "γ/2π_MHz/T": 6.061, "Q_barn": 0.2, "natural_abundance_percent": 99.91, "tests_on_radicals": {"with pure d spin": "none", "with s-like spin": {"all_electron_a_in_HSE06_MHz": 2920, "VASP's_error_percent": {"HSE06": -8, "r²SCAN": -11, "PBEsol": -17}}, "VASP's_error_in_b_in_HSE06_percent": -2}}, "¹⁷O": {"I": "5/2", "γ/2π_MHz/T": -5.774, "Q_barn": -0.0256, "natural_abundance_percent": 0.038, "tests_on_radicals": {"with s-like spin": {"all_electron_a_in_HSE06_MHz": -275, "VASP's_error_percent": {"HSE06": 3, "r²SCAN": 15, "PBEsol": 6}}, "with pure p spin": {"all_electron_a_in_HSE06_MHz": -58.8, "VASP's_error_percent": {"HSE06": 5, "r²SCAN": 69, "PBEsol": 19}}, "VASP's_error_in_b_in_HSE06_percent": 2}}}, "about_the_shells": "No symmetry was imposed on the runs. The approximate point group has those of the crystal's operations that keep the nearby atoms within 0.07 Å (0.2 Å in a flexible network, if its bonds match), and the main spins and their couplings within 15%, in HSE06 or on a mesh if one was run. Spins and tensors are averaged over it, since the supercell and its k-point often have less symmetry than the defect. Where they split like nuclei by more than that, the group found is too low. A shell is the nuclei of one element that lie about as far from the defect's middle and whose principal values match within about 5% of the largest, by symmetry or by chance. Its values are their mean, and its place, neighbours and axis are those of one of them. Only the defect's own atoms, those with the most spin and the most strongly coupled are given, and none that lies nearly as close to the defect's image in the next cell. The values are for one frozen structure, whose spin can be gathered on fewer atoms than ESR finds. A real centre that hops or tunnels between like distortions shows their average, and one on another of the host's sites may differ.", "approximate_point_group": "C3v", "shells": [{"nucleus": "⁹¹Zr", "count": 1, "role": "the defect's own", "place_Å": "0.00 0.00 1.30", "from_the_nearest_atom_with_the_most_spin_Å": 4.04, "neighbours": "6 O at 2.14 to 2.18 Å", "spin_on_each_atom": {"HSE06": 0.052, "DD-PBE0": 0.052, "r²SCAN": 0.056, "PBEsol": 0.066}, "spin_in_its_sphere_in_HSE06": {"s": 0.003, "d": 0.027}, "axial_b_MHz": {"HSE06": -1.52, "DD-PBE0": -1.56, "r²SCAN": -1.41, "PBEsol": -2.18}, "principal_values_in_HSE06_MHz": [6.19, 6.19, 1.63], "axis_of_b_in_HSE06": "0.00 0.00 1.00", "quadrupole_coupling_eQVzz/h_MHz": {"HSE06": -36.7, "DD-PBE0": -36.6, "r²SCAN": -36.2, "PBEsol": -34.0}, "η_in_HSE06": 0.0}, {"nucleus": "¹³⁹La", "count": 3, "role": "the one with the most spin in HSE06", "place_Å": "1.98 1.13 -2.04", "neighbours": "6 O at 2.36 to 2.65 Å", "spin_on_each_atom": {"HSE06": 0.199, "DD-PBE0": 0.198, "r²SCAN": 0.197, "PBEsol": 0.183}, "spin_in_its_sphere_in_HSE06": {"s": 0.005, "p": 0.012, "d": 0.049, "f": 0.009}, "isotropic_a_MHz": {"HSE06": 234, "DD-PBE0": 233, "r²SCAN": 238, "PBEsol": 218}, "axial_b_MHz": {"HSE06": 25.4, "DD-PBE0": 25.7, "r²SCAN": 24.2, "PBEsol": 23.0}, "principal_values_in_HSE06_MHz": [285, 209, 208], "axis_of_b_in_HSE06": "0.84 0.48 -0.25"}, {"nucleus": "¹³⁹La", "count": 1, "place_Å": "0.00 0.08 -5.00", "from_the_nearest_atom_with_the_most_spin_Å": 3.72, "neighbours": "7 O at 2.35 to 2.79 Å", "spin_on_each_atom": {"HSE06": 0.03, "DD-PBE0": 0.03, "r²SCAN": 0.03, "PBEsol": 0.036}, "spin_in_its_sphere_in_HSE06": {"s": 0.001, "p": 0.001, "d": 0.006, "f": 0.004}, "isotropic_a_MHz": {"HSE06": 37.0, "DD-PBE0": 37.3, "r²SCAN": 32.7, "PBEsol": 46.0}, "axial_b_MHz": {"HSE06": 3.43, "DD-PBE0": 3.5, "r²SCAN": 3.55, "PBEsol": 3.57}, "principal_values_in_HSE06_MHz": [43.8, 33.5, 33.5], "axis_of_b_in_HSE06": "0.00 0.00 1.00"}, {"nucleus": "¹³⁹La", "count": 3, "place_Å": "-3.93 -2.27 -1.93", "from_the_nearest_atom_with_the_most_spin_Å": 3.92, "neighbours": "7 O at 2.37 to 2.72 Å", "spin_on_each_atom": {"HSE06": 0.001, "DD-PBE0": 0.001, "r²SCAN": 0.002, "PBEsol": 0.003}, "isotropic_a_MHz": {"HSE06": 17.6, "DD-PBE0": 18.1, "r²SCAN": 18.6, "PBEsol": 27.4}, "axial_b_MHz": {"HSE06": 0.33, "DD-PBE0": 0.33, "r²SCAN": 0.27, "PBEsol": 0.29}, "principal_values_in_HSE06_MHz": [18.3, 17.4, 17.2], "axis_of_b_in_HSE06": "0.86 0.50 0.08"}, {"nucleus": "¹³⁹La", "count": 6, "place_Å": "-1.88 -3.34 1.10", "from_the_nearest_atom_with_the_most_spin_Å": 3.82, "neighbours": "7 O at 2.35 to 2.93 Å", "spin_on_each_atom": {"HSE06": 0.002, "DD-PBE0": 0.002, "r²SCAN": 0.002, "PBEsol": 0.003}, "spin_in_its_sphere_in_HSE06": {"d": 0.001}, "isotropic_a_MHz": {"HSE06": 10.6, "DD-PBE0": 10.9, "r²SCAN": 11.0, "PBEsol": 16.2}, "axial_b_MHz": {"HSE06": 0.27, "DD-PBE0": 0.28, "r²SCAN": 0.27, "PBEsol": 0.26}, "principal_values_in_HSE06_MHz": [11.1, 10.4, 10.2], "axis_of_b_in_HSE06": "0.62 0.65 -0.44"}, {"nucleus": "¹⁷O", "count": 3, "place_Å": "0.00 -4.43 -3.47", "from_the_nearest_atom_with_the_most_spin_Å": 2.59, "neighbours": "6 La at 2.59 to 2.82 Å", "spin_on_each_atom": {"HSE06": 0.008, "DD-PBE0": 0.008, "r²SCAN": 0.007, "PBEsol": 0.007}, "spin_in_its_sphere_in_HSE06": {"s": 0.001, "p": 0.004}, "isotropic_a_MHz": {"HSE06": -6.14, "DD-PBE0": -6.15, "r²SCAN": -6.49, "PBEsol": -6.17}, "core's_part_of_a_in_HSE06_MHz": 0.51, "axial_b_MHz": {"HSE06": -0.83, "DD-PBE0": -0.83, "r²SCAN": -0.84, "PBEsol": -0.68}, "principal_values_in_HSE06_MHz": [-7.8, -5.34, -5.28], "axis_of_b_in_HSE06": "0.00 0.51 0.86", "quadrupole_coupling_eQVzz/h_MHz": {"HSE06": 0.59, "DD-PBE0": 0.58, "r²SCAN": 0.49, "PBEsol": 0.48}, "η_in_HSE06": 0.14}, {"nucleus": "¹⁷O", "count": 3, "place_Å": "1.97 -1.11 -3.41", "from_the_nearest_atom_with_the_most_spin_Å": 2.63, "neighbours": "6 La at 2.63 to 2.80 Å", "spin_on_each_atom": {"HSE06": 0.037, "DD-PBE0": 0.037, "r²SCAN": 0.034, "PBEsol": 0.032}, "spin_in_its_sphere_in_HSE06": {"p": 0.004}, "isotropic_a_MHz": {"HSE06": -4.01, "DD-PBE0": -4.02, "r²SCAN": -4.27, "PBEsol": -2.84}, "core's_part_of_a_in_HSE06_MHz": 0.75, "axial_b_MHz": {"HSE06": -1.47, "DD-PBE0": -1.48, "r²SCAN": -1.62, "PBEsol": -0.91}, "principal_values_in_HSE06_MHz": [-6.96, -2.54, -2.54], "axis_of_b_in_HSE06": "0.75 -0.43 -0.51", "quadrupole_coupling_eQVzz/h_MHz": {"HSE06": 0.55, "DD-PBE0": 0.54, "r²SCAN": 0.45, "PBEsol": 0.45}, "η_in_HSE06": 0.68}, {"nucleus": "¹⁷O", "count": 3, "place_Å": "1.65 0.96 0.33", "from_the_nearest_atom_with_the_most_spin_Å": 2.4, "neighbours": "1 Zr at 2.14 Å and 3 La at 2.40 to 2.49 Å", "spin_on_each_atom": {"HSE06": 0.042, "DD-PBE0": 0.042, "r²SCAN": 0.039, "PBEsol": 0.038}, "spin_in_its_sphere_in_HSE06": {"p": 0.003}, "isotropic_a_MHz": {"HSE06": -4.09, "DD-PBE0": -4.17, "r²SCAN": -4.6, "PBEsol": -3.29}, "core's_part_of_a_in_HSE06_MHz": 0.5, "axial_b_MHz": {"HSE06": -1.33, "DD-PBE0": -1.35, "r²SCAN": -1.47, "PBEsol": -0.86}, "principal_values_in_HSE06_MHz": [-6.75, -2.78, -2.75], "axis_of_b_in_HSE06": "0.76 0.44 0.47", "quadrupole_coupling_eQVzz/h_MHz": {"HSE06": -0.76, "DD-PBE0": -0.75, "r²SCAN": -0.74, "PBEsol": -0.68}, "η_in_HSE06": 0.48}], "agreement_between_methods": {"about": "Each is against HSE06. The overlap is 1 − Σ|s − s′|/Σ(|s| + |s′|) over all atoms, and is 1 where their spins are the same. The counts and the mean are over the shells above that have a principal value of 5 MHz or more in HSE06, and the mean is of the changes' sizes, in the principal value whose axis lies nearest to that of HSE06's largest. DD-PBE0 has nearly HSE06's share of exact exchange in this host, so their agreement is little test.", "DD-PBE0": {"overlap_of_the_atoms'_spins": 1.0, "shells_with_the_same_sign_of_a": "8 of 8", "same_strongest_shell": true, "mean_change_in_the_largest_principal_value_percent": 1}, "r²SCAN": {"overlap_of_the_atoms'_spins": 0.98, "shells_with_the_same_sign_of_a": "8 of 8", "same_strongest_shell": true, "mean_change_in_the_largest_principal_value_percent": 6}, "PBEsol": {"overlap_of_the_atoms'_spins": 0.93, "shells_with_the_same_sign_of_a": "8 of 8", "same_strongest_shell": true, "mean_change_in_the_largest_principal_value_percent": 32}}, "host_crystal": {"space_group": "P-3m1", "primitive_cell_Å": ["3.9352 0.0000 0.0000", "-1.9676 3.4080 0.0000", "0.0000 0.0000 6.1270"], "supercell_matrix": [[2, 4, 0], [2, -2, 0], [-1, -2, -2]], "nearest_image_Å": 13.6}, "run_times": ["a rough start in PBEsol or PBEsol+U, an HSE06 relaxation, and the couplings in HSE06 and then in the three other methods, in VASP (119 atoms): 9,614 s on 16 vCPUs (AMD EPYC)."]}